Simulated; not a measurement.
{"material": "amorphous Ge₄₄S₃₁Te₁₈Se₇", "family": "infrared chalcogenide glasses", "design": {"base": "Ge", "second": "Te", "second_percent": 18, "third": "Se", "third_percent": 7, "fourth": "S", "fourth_percent": 31}, "nominal_atomic_percent": {"Ge": 44.0, "S": 31.0, "Se": 7.0, "Te": 18.0}, "method": "One cell of this glass, which learned potentials quenched from the melt and DFT then relaxed. One cell's values scatter about the glass's. The melts were cooled under a load, which was chosen to bring six trial glasses near their measured densities. So fast a quench leaves more disorder than a real glass has, and the composition may really crystallise or unmix. VASP then calculated the cells in r²SCAN+rVV10 at one k-point, without spin. A cell counts as relaxed if no force is over 0.15 eV/Å. A learned potential proposes how the ions follow a strain or a field, and directions in which it slides are pinned. That can leave one cell's modulus a fifth too high. The moduli are Voigt's averages, an upper bound. Neighbours are counted within 0.4 Å of the sum of their covalent radii but not across four-membered rings, and their means are over the atoms. The mean bond length averages each kind of bond's median. The formation energy is from the elements' crystals and molecules, whose runs had their own cutoff and k-meshes, with no correction. The electrons' responses are plain r²SCAN's. The spectrum is of independent electrons on a finer mesh, with the empty bands raised by HSE06's shift. Tauc's line is fitted where α is 100,000 to 400,000 per cm. The index is at 1550 nm, from that spectrum alone. The index leaves out the defects' absorption, below the Tauc gap or under 0.25 eV in r²SCAN. A nearly gapless cell's index can be a fifth from the others'.", "check_against_measurements": {"summary": "Against measurements on chalcogenide films and glasses, this method's mean error, and its root-mean-square error in a change, were: density 3% low and 4% (32 cases, and 1 with no value); Young's modulus 14% low and 20% (32 cases); index 7% high and 11% (18 cases); dielectric constant κ 4% high and 24% (8 cases, and 2 with no value); Tauc gap 22% low and 29% (27 cases). Over amorphous materials of all sorts, they were 1% high and 2% for 50 bond lengths, and 1% high and 13% for 53 coordination numbers. Between like materials the Tauc gap did no better than predicting no change. There were too few cases to judge dielectric constant κ. No formation energy or thermal conductivity was compared.", "properties": {"density": {"bar": "met", "least_change_taken_as_resolved": "10%"}, "Young's modulus": {"bar": "missed, with an error in a change of 20%, against a bar of 13% and 44% for predicting no change", "least_change_taken_as_resolved": "22%"}, "refractive index": {"bar": "missed, with an error in a change of 11%, against a bar of 3.5% and 22% for predicting no change", "least_change_taken_as_resolved": "13%"}, "mean bond length": {"bar": "missed, with an error in a change of 2.7% among films, against a bar of 2% and 22% for predicting no change", "least_change_taken_as_resolved": "4%"}, "mean coordination number": {"bar": "missed, with an error in a change of 13% (15% among films), against a bar of 10% and 69% for predicting no change", "least_change_taken_as_resolved": "17%"}}, "failed": {"Tauc gap, between like materials": "an error in a change of 29%, against a bar of 9% and 24% for predicting no change"}}, "atoms_in_the_cell": {"Ge": 44, "S": 31, "Se": 7, "Te": 18}, "density_g_per_cm3": 4.177, "youngs_modulus_gpa": 25.531, "mean_coordination": 2.88, "mean_bond_length_angstrom": 2.433, "formation_energy_ev_per_atom": -0.106, "static_dielectric_constant": 15.151, "refractive_index": 3.187, "tauc_gap_ev": 0.77, "bulk_modulus_gpa": 19.56, "shear_modulus_gpa": 9.954, "electronic_dielectric_constant": 9.301, "hse06_gap_between_levels_at_gamma_ev": 1.234, "failures": [], "structure_from_the_learned_potential": {"cubic_cell_side_angstrom": 13.98, "positions_angstrom": {"Ge": [[5.938, 11.554, 0.727], [13.008, 10.298, 9.992], [6.163, 12.861, 7.807], [1.375, 2.992, 2.486], [5.997, 10.808, 9.107], [5.055, 12.519, 5.594], [9.869, 5.125, 12.466], [1.2, 13.429, 9.881], [1.168, 6.389, 1.041], [8.983, 9.222, 0.435], [6.993, 10.819, 11.454], [11.687, 8.916, 5.975], [10.742, 5.812, 2.032], [6.873, 3.392, 11.542], [10.104, 13.244, 4.784], [10.597, 10.412, 12.708], [11.058, 2.206, 2.068], [3.702, 4.259, 13.489], [1.476, 5.702, 7.501], [2.12, 11.553, 8.323], [7.684, 1.251, 3.283], [1.3, 1.975, 10.81], [13.787, 12.587, 3.35], [6.541, 12.859, 3.502], [13.492, 3.851, 10.42], [6.952, 1.844, 9.526], [13.042, 9.245, 2.594], [6.147, 7.034, 11.473], [9.606, 10.274, 6.581], [8.551, 13.409, 7.842], [7.003, 5.72, 4.536], [8.798, 13.294, 13.565], [4.489, 6.56, 6.436], [5.919, 8.541, 5.813], [2.188, 11.616, 3.574], [0.847, 13.506, 13.702], [12.447, 12.202, 13.038], [3.611, 8.948, 0.635], [3.124, 3.462, 5.655], [7.052, 1.246, 13.44], [6.632, 3.159, 7.434], [9.039, 3.215, 4.284], [12.477, 5.477, 7.796], [2.018, 10.498, 12.365]], "S": [[8.199, 11.575, 1.063], [2.772, 7.494, 7.527], [5.0, 13.238, 1.777], [10.982, 13.85, 13.655], [2.312, 3.654, 7.745], [7.549, 8.854, 12.384], [5.263, 0.315, 9.266], [1.53, 2.31, 4.61], [9.031, 11.941, 11.653], [11.252, 2.989, 4.225], [9.47, 6.58, 0.159], [7.13, 2.378, 1.441], [12.456, 11.351, 1.929], [0.266, 4.937, 2.495], [9.191, 0.758, 6.157], [4.572, 10.224, 5.371], [3.404, 5.489, 4.763], [10.025, 11.783, 8.191], [9.79, 0.166, 2.719], [3.832, 10.246, 9.23], [2.328, 12.668, 11.742], [0.149, 1.477, 12.674], [8.566, 5.014, 2.911], [3.036, 7.225, 1.932], [13.81, 5.658, 6.001], [7.465, 7.969, 4.323], [8.787, 11.395, 4.8], [0.142, 9.509, 11.784], [5.53, 12.054, 12.582], [5.564, 9.507, 1.545], [8.919, 0.767, 9.551]], "Se": [[3.528, 2.914, 1.538], [2.089, 10.772, 0.771], [3.668, 8.767, 12.245], [0.181, 6.133, 9.508], [1.709, 5.449, 12.922], [11.885, 3.363, 8.663], [13.358, 7.884, 0.626]], "Te": [[5.29, 2.059, 5.464], [7.473, 8.935, 7.938], [12.456, 4.979, 12.586], [10.904, 8.922, 10.607], [5.873, 5.716, 13.854], [5.459, 5.262, 8.452], [2.484, 12.998, 6.106], [12.592, 12.873, 10.291], [8.316, 5.642, 10.408], [8.727, 4.447, 6.555], [9.332, 2.558, 12.403], [0.971, 9.32, 4.34], [0.133, 9.835, 7.723], [10.711, 8.322, 3.384], [13.527, 0.996, 1.987], [12.493, 12.792, 5.598], [3.832, 2.693, 11.428], [10.565, 7.121, 7.564]]}}, "structure_relaxed_by_dft": {"cubic_cell_side_angstrom": 14.092, "positions_angstrom": {"Ge": [[6.057, 11.678, 0.581], [13.091, 10.612, 10.15], [6.218, 12.926, 7.821], [1.525, 3.174, 1.993], [6.062, 10.83, 9.097], [5.13, 12.464, 5.58], [9.947, 5.291, 12.386], [1.17, 13.827, 9.856], [1.289, 6.614, 1.221], [8.966, 9.315, 0.432], [7.059, 10.868, 11.423], [11.966, 8.987, 6.158], [10.883, 5.655, 1.867], [6.941, 3.643, 11.606], [10.207, 13.189, 4.953], [10.564, 10.6, 12.871], [11.288, 1.866, 2.076], [3.787, 4.471, 13.603], [1.542, 5.541, 7.514], [2.216, 11.577, 8.531], [7.928, 1.142, 3.388], [1.065, 1.975, 11.279], [13.697, 12.305, 3.5], [6.7, 12.909, 3.49], [13.529, 3.832, 10.625], [6.97, 1.866, 9.602], [13.05, 9.033, 2.683], [6.108, 7.287, 11.478], [9.66, 10.231, 6.697], [8.613, 13.464, 7.958], [7.11, 5.642, 4.469], [8.542, 13.515, 13.465], [4.543, 6.539, 6.446], [5.98, 8.503, 5.801], [1.979, 11.393, 3.716], [0.384, 13.674, 13.977], [12.224, 12.531, 13.159], [3.551, 9.317, 0.637], [3.19, 3.452, 5.42], [6.367, 1.0, 14.019], [6.794, 3.098, 7.399], [9.262, 3.179, 4.23], [12.611, 5.497, 7.993], [2.096, 10.994, 12.42]], "S": [[8.266, 11.759, 0.959], [2.789, 7.386, 7.586], [5.28, 13.561, 1.573], [10.694, 0.04, 13.729], [2.432, 3.512, 7.566], [7.613, 8.937, 12.428], [5.29, 0.326, 9.225], [1.799, 2.287, 4.208], [9.026, 12.043, 11.678], [11.451, 2.892, 4.198], [9.697, 6.714, 0.065], [7.598, 2.166, 1.434], [12.319, 11.111, 2.16], [0.648, 5.269, 2.796], [9.393, 0.678, 6.308], [4.591, 10.171, 5.43], [3.508, 5.557, 4.709], [9.968, 11.735, 8.37], [9.964, 14.001, 2.863], [4.003, 10.082, 9.229], [2.488, 13.067, 11.646], [13.961, 1.701, 13.166], [8.688, 4.941, 2.825], [3.162, 7.607, 1.985], [13.867, 5.607, 6.139], [7.464, 7.938, 4.256], [8.732, 11.447, 4.973], [0.134, 10.028, 11.993], [5.541, 12.093, 12.555], [5.58, 9.762, 1.541], [8.927, 0.738, 9.675]], "Se": [[3.998, 3.497, 1.624], [2.223, 11.312, 0.734], [3.551, 9.032, 12.375], [0.363, 5.958, 9.603], [1.762, 5.653, 13.2], [11.939, 3.387, 8.85], [13.668, 8.127, 0.585]], "Te": [[5.417, 2.077, 5.401], [7.511, 8.89, 7.938], [12.524, 5.397, 12.479], [11.066, 9.126, 10.794], [5.983, 5.885, 13.773], [5.536, 5.164, 8.413], [2.535, 12.895, 6.094], [12.617, 13.186, 10.439], [8.276, 5.807, 10.382], [8.876, 4.446, 6.475], [9.362, 2.812, 12.464], [0.835, 9.088, 4.503], [0.084, 9.809, 7.949], [10.882, 7.904, 3.52], [13.694, 0.55, 2.334], [12.526, 12.545, 5.835], [3.564, 2.934, 11.47], [10.775, 7.229, 7.824]]}}, "run_times": ["melt and quench on a learned NEP in LAMMPS, and an anneal on PET-MAD-S 1.6, 6 runs (100 atoms): 1,079 to 1,252 s each on 4 vCPUs (AMD EPYC).", "r²SCAN+rVV10 relaxation in VASP, 6 runs (100 atoms): 401 to 1,375 s each on 16 vCPUs (AMD EPYC, Intel Xeon).", "r²SCAN response to a field in VASP, 3 runs (100 atoms): 1,821 to 2,339 s each on 16 vCPUs (AMD EPYC).", "r²SCAN+rVV10 force constants in VASP, 3 runs (100 atoms): 517 to 652 s each on 16 vCPUs (AMD EPYC).", "r²SCAN+rVV10 elastic constants in VASP, 6 runs (100 atoms): 611 to 1,864 s each on 16 vCPUs (AMD EPYC, Intel Xeon).", "HSE06 levels in VASP, 4 runs (100 atoms): 171 to 249 s each on 16 vCPUs (AMD EPYC, Intel Xeon).", "r²SCAN optical spectrum in VASP, 4 runs (100 atoms): 502 to 866 s each on 16 vCPUs (AMD EPYC).", "r²SCAN response to a field in VASP, with no result: 100 s on 16 vCPUs (AMD EPYC)."]}